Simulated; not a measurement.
{"formula": "Li8InO6", "space_group": "R-3", "property": "plasma frequency and Fermi velocity", "method": {"name": "r²SCAN", "program": "The DFT code and BoltzTraP2 26.3.1", "known_error": "In our tests on 28 metals, its plasma frequencies missed the measured ones by 13% in the median and were mostly too high, most of all in the magnets Fe and FeSn, at 1.7 and 2.6 times the measured."}, "notes": ["BoltzTraP2 interpolated the bands from 825 irreducible k-points. The sums over the Fermi surface are at 300 K, without spin–orbit coupling. The plasma frequency is Drude's, unscreened. All electrons are taken to have one mean free path λ, which isn't calculated. Correlations that make electrons heavier are left out.", "These are the figures of the magnetic order that is given, and can change much with that order."], "caution": "The crystal's structure or ground state is in some doubt; see the notes after the results.", "values": {"plasma_frequency_eV": 1.3, "rms_fermi_velocity_1e5_m_per_s": 1.08, "resistivity_times_mean_free_path_1e-16_ohm_m2": 34.5, "lowest_plasma_frequency_eV": 1.28, "highest_plasma_frequency_eV": 1.3, "resistivity_times_mean_free_path_along_best_axis_1e-16_ohm_m2": 34.5, "resistivity_times_mean_free_path_along_worst_axis_1e-16_ohm_m2": 34.6, "spin_polarisation_of_current_percent": -100}, "structure": {"cell": {"a": 5.475, "c": 15.5}, "sites": [["Li", "6c", 0, 0, 0.3454], ["Li", "18f", 0.0169, 0.3655, 0.8795], ["In", "3a", 0, 0, 0], ["O", "18f", 0.0086, 0.3548, 0.7502]], "relaxed_in": "r²SCAN", "starting_structure": "a calculated one from the Open Quantum Materials Database"}, "ground_state": {"method": "r²SCAN", "program": "dft", "energy_above_hull_meV_per_atom": 59, "magnetic_order": "ferromagnetic", "kind_of_order_is_decided_in_this_method": false}, "notes_on_the_results": {"notes": ["The plasma frequency is 1.30 eV in the ab plane and 1.28 along c, with a root mean square of 1.30.", "The resistivity times λ is 34.5 × 10⁻¹⁶ Ω m² in the ab plane and 34.6 along c, with a harmonic mean of 34.5.", "The mean plasma frequency is 0.01 eV for the majority spin and 1.30 eV for the minority spin, which add in squares. In these sums the two spins have 0.00 and 0.49 states per eV and atom. With one relaxation time, the current's spin polarisation is 100%, in favour of the minority spin.", "The remaining notes are on the crystal's structure and ground state.", "DFT often gives a metal weak moments that the real one lacks, so this one's may not be real.", "The ground state's Fermi level lies about 0.2 eV below a gap of about 4.9 eV, with 1 hole between them for every 15 atoms. The crystal's carriers and moments are those of holes in its anions' p bands. A functional without exact exchange spreads such holes too far, and so can a hybrid on the same symmetric structure. A real crystal would probably trap them, on single anions or in bonds between two, and not be a magnetic metal."]}, "run_times": {"this_property": ["r²SCAN single point with band energies, 5 runs (15 atoms, 9×9×9 k-mesh, spin-polarised): from 14 s (bands at 112 k-points) to 41 s (bands at 825 k-points) on 16 vCPUs (Intel Xeon), summing to 2.2 min.", "BoltzTraP2, band interpolation and Boltzmann transport, 3 runs (15 atoms, 12 bands): from 4 s (112 irreducible k-points) to 7 s (825 irreducible k-points) on 4 vCPUs (AMD EPYC), summing to 16 s.", "Together these used 37 vCPU-minutes."]}}